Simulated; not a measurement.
{"conductor": "Al (fcc)", "grain_boundary": "asymmetric 33.6° boundary (-2 -13 5)/(-3 -3 2) (Σ33)", "series": ["Asymmetric high-angle grain boundaries in Al (fcc)", "The asymmetric 33.6° boundary (-2 -13 5)/(-3 -3 2) (Σ33) in cubic conductors"], "method_of_the_energies": "Plane-wave PAW DFT in our DFT code, at 0 K, without vibrations or spin–orbit coupling. The periodic cell has 210 atoms, and two boundaries about 15 Å apart, which an inversion makes alike. r²SCAN relaxed its atoms (to 0.015 eV/Å, on a coarser mesh, and without the program's test for saddles) and its third vector. The energies are single points on a mesh of 216 k-points in the whole zone, in 3 layers along the normal, with a Gaussian smearing of 0.15 eV extrapolated to none, and with the search for lower electronic states on. Those in PBEsol and RPBE are on r²SCAN's structures, scaled evenly to each method's own bulk volume. The plane waves fade out smoothly around 450 eV in r²SCAN, 450 eV in PBEsol and 450 eV in RPBE. The boundary's energy is the excess over the perfect crystal, on the same k-points in the plane, so that much of their error cancels.", "method_of_the_resistance": "Landauer transmission at zero bias between two semi-infinite perfect crystals, from plane-wave PAW DFT in our DFT code, in r²SCAN, PBEsol and LAK (the meta-GGA of Lebeda, Aschebrock and Kümmel), all on one structure. The junction's potential comes from a slab of 316 atoms, with about 15 Å or more of each crystal, k-points that span 38 Å or more, a Gaussian smearing of 0.1 eV and no search for lower electronic states. Each crystal's potential comes from a bulk run of its own. The plane waves fade out smoothly around 300 eV in r²SCAN, 300 eV in PBEsol and 570 eV in LAK. The conductance per area, G, is averaged over the electrons' energies at 300 K, with the atoms at rest, and is summed over 50 inequivalent k-points in r²SCAN, on a fixed mesh of 12×8. With G₁ and G₂ the perfect crystals' ballistic conductances, the specific resistance is 1/G − (1/G₁ + 1/G₂)/2, a formula that takes the arriving electrons' directions to be randomised. 1 fΩ m² is 10⁻¹⁵ Ω m². The junction is one boundary of the periodic cell, cut midway to the next on each side, and not relaxed again. The program's second, refined self-consistent run was left out.", "structure_found_by": "Learned potentials only proposed the structures. 2 independent searches, and one more from their best, made 1,488 trials on the learned NEP89 and PET-MAD-XS, many with annealing, that varied the grains' slide and the boundary's number of atoms. The learned PET-MAD ranked the best. r²SCAN relaxed 5 candidates, and this is the lowest that ended soundly, as the relaxation's mesh ranked them. No larger repeat was tried, and the search kept the boundary to a layer about 10 Å thick.", "tests": "These tests began from our usual meshes, which have a single layer of k-points along the normal. We tested one randomly drawn high-angle boundary in each of nine conductors, in r²SCAN. Grains about 1.7 times as thick changed the energy by at most 3%. Outside MoSi2, they changed the resistance by 4% in Cu and by under 2% in the rest. In six, 18 Å of each crystal in place of 11, and a finer sum over k-points, each changed the resistance by under 1%. MoSi2's changed by 7% with a longer slab and by 2% with a finer sum. Searches twice as long, from other seeds, changed the energy by at most 1.9% for eight boundaries in elemental metals and eight in compounds, but two of their resistances by 5 and 9%. For one boundary each in CoAl, RhAl, IrAl, NiSi and NiSi2, 22 Å of each crystal in place of 15 changed the resistance by at most 0.4%, though a crystal's potential had strayed by up to 0.5 eV. On 15 ordered grain boundaries in 11 conductors, 25 Å of each crystal in the slab changed the resistance by at most 0.5%. As a second code, SIESTA with TBtrans repeated 21 of our smaller general boundaries and faults in PBEsol, on the same structures and by the same formula. Of those, 9 had guests, and all were drawn at random. Our DFT code's whole resistance differed from SIESTA's by a median 0.9%, and by at most 19%.", "lab_check": "This method missed its lab check. As a share of what measured polycrystals show for each boundary crossed, which is itself uncertain by up to twofold, the median resistance of three to five clean general boundaries was about 110% in Al, 30% in Cu and 30% in Ni. Against less certain measurements it was about 110% in Ag, 50% in Au and 90% in Mo. In Zn the search gave too few boundaries to compare. Earlier studies by this method missed too, as real boundaries in bulk metals resisted more than the calculated ones. These energies haven't been compared with measurements.", "geometry": {"chosen": "At random, from the boundaries with unlike planes on the two sides that fit a small periodic cell, are turned by over 15° and lie over 10° from a symmetric one, leaving out those near Σ3 to Σ11. It stands for a general boundary, but isn't a draw from a real film's.", "lower grain": {"plane": "(-2 -13 5)", "along_x": "[4 -1 -1]"}, "upper grain": {"plane": "(-3 -3 2)", "along_x": "[1 -1 0]"}, "disorientation_deg": 33.6, "that_smallest_equivalent_rotation's_axis_from_the_boundary's_normal_deg": 90, "sigma": 33, "largest_strain_of_either_grain_in_the_plane_percent": 0.0, "r²SCAN_lattice_constants_A": [3.995, 3.995, 3.995]}, "energy_J_m2": {"r²SCAN": 0.73, "PBEsol": 0.62, "RPBE": 0.55}, "second_code": {"about": "The energy in J/m², from r²SCAN single points without spin in both programs, on the same structures and the same coarser k-points. VASP's cutoff is 600 eV.", "our DFT code": 0.729, "VASP": 0.74, "difference_percent": 1.5}, "resistance": {"r²SCAN": {"specific_resistance_fOhm_m2": 0.409, "conductance_per_fOhm_m2": 0.8921, "perfect_crystal's_ballistic_conductance_per_fOhm_m2": {"lower grain": 1.43, "upper grain": 1.38}, "percent_of_channels_reflected": {"lower grain": 37.5, "upper grain": 35.5}, "percent_that_must_reflect_for_want_of_a_channel_at_the_same_wavevector_of_this_cell": {"lower grain": 7.0, "upper grain": 4.0}, "change_in_the_resistance_on_every_other_k_point_percent": -0.4}, "PBEsol": {"specific_resistance_fOhm_m2": 0.356, "conductance_per_fOhm_m2": 0.973, "perfect_crystal's_ballistic_conductance_per_fOhm_m2": {"lower grain": 1.51, "upper grain": 1.47}, "percent_of_channels_reflected": {"lower grain": 35.7, "upper grain": 33.6}, "percent_that_must_reflect_for_want_of_a_channel_at_the_same_wavevector_of_this_cell": {"lower grain": 7.0, "upper grain": 4.0}, "change_in_the_resistance_on_every_other_k_point_percent": -1.2}, "LAK": {"specific_resistance_fOhm_m2": 0.425, "conductance_per_fOhm_m2": 0.8684, "perfect_crystal's_ballistic_conductance_per_fOhm_m2": {"lower grain": 1.4, "upper grain": 1.35}, "percent_of_channels_reflected": {"lower grain": 37.9, "upper grain": 35.8}, "percent_that_must_reflect_for_want_of_a_channel_at_the_same_wavevector_of_this_cell": {"lower grain": 7.0, "upper grain": 4.0}, "change_in_the_resistance_on_every_other_k_point_percent": -0.4}}, "its_range_across_methods_as_percent_of_their_mean": 17.2, "resistivity_that_one_such_boundary_across_a_line_every_10_nm_would_add_uOhm_cm": {"r²SCAN": 4.09, "PBEsol": 3.56, "LAK": 4.25}, "resistance_over_that_of_a_wall_that_scatters_every_electron_at_random": {"r²SCAN": 0.57, "PBEsol": 0.53, "LAK": 0.58}, "copper_by_the_same_methods": {"of": "the same boundary", "specific_resistance_fOhm_m2": {"r²SCAN": 0.208, "PBEsol": 0.207, "LAK": 0.214}, "this_one's_over_that": {"r²SCAN": 2.0, "PBEsol": 1.7, "LAK": 2.0}}, "another_form_of_this_boundary": {"about": "In r²SCAN, the highest form on which one of the searches ended, as the relaxation's mesh ranked them.", "energy_J_m2": 0.73, "specific_resistance_fOhm_m2": 0.418}, "the_boundary": {"about": "In r²SCAN, against the perfect crystal with as many atoms. An atom is disturbed if its dozen or so nearest neighbours lie, as a root mean square, over 0.28 Å from their places on either side.", "repeat's_area_A2": 112.3, "excess_volume_A3_per_A2": 0.49, "disturbed_atoms_per_nm2": 35.6, "thickness_of_their_layer_A": 7.9, "change_in_pairs_within_3.41_A_per_nm2": {"Al–Al": -20.5}, "shortest_distances_A": {"Al–Al": {"here": 2.56, "in_the_bulk": 2.82}}, "roomiest_hole's_distance_to_its_atoms_A": {"here": 2.3, "in_the_bulk": 2.0}}, "structure": {"repeat_in_the_plane_A": [[8.4739, 0.0, 0.0], [0.0, 13.2488, 0.0]], "lower_crystal": {"fills_the_heights_below_A": 0.0, "vectors_A": [[-8.4739, 0.0, 0.0], [0.0, -13.2488, 0.0], [3.2954, -3.6133, 0.1419]], "atoms_A": [["Al", 2.589, 8.431, -0.071]]}, "atoms_between_A": [["Al", 5.877, 4.809, 0.099], ["Al", 0.698, 1.205, 0.219], ["Al", 4.014, 10.859, 0.344], ["Al", 7.296, 7.218, 0.47], ["Al", 2.116, 3.603, 0.64], ["Al", 5.42, 0.005, 0.779], ["Al", 0.24, 9.65, 0.91], ["Al", 3.537, 6.029, 1.077], ["Al", 6.812, 2.391, 1.209], ["Al", 1.651, 12.068, 1.367], ["Al", 4.939, 8.447, 1.481], ["Al", 8.235, 4.822, 1.637], ["Al", 3.042, 1.203, 1.825], ["Al", 6.347, 10.836, 1.924], ["Al", 1.192, 7.235, 2.058], ["Al", 4.447, 3.6, 2.236], ["Al", 7.764, -0.001, 2.366], ["Al", 2.597, 9.628, 2.437], ["Al", 5.863, 6.032, 2.641], ["Al", 0.713, 2.415, 2.786], ["Al", 4.027, 12.077, 2.915], ["Al", 7.294, 8.392, 2.97], ["Al", 2.12, 4.792, 3.171], ["Al", 5.345, 1.185, 3.408], ["Al", 0.246, 10.875, 3.464], ["Al", 3.561, 7.273, 3.645], ["Al", 6.803, 3.623, 3.704], ["Al", 1.624, 0.043, 4.054], ["Al", 4.895, 9.631, 4.126], ["Al", 8.255, 6.056, 4.175], ["Al", 3.05, 2.402, 4.459], ["Al", 6.359, 11.973, 4.516], ["Al", 1.201, 8.457, 4.635], ["Al", 4.435, 4.858, 4.805], ["Al", 7.651, 1.307, 4.81], ["Al", 2.622, 10.891, 4.868], ["Al", 5.845, 7.206, 5.275], ["Al", 7.309, 9.502, 5.374], ["Al", 0.757, 3.58, 5.399], ["Al", 2.133, 6.046, 5.591], ["Al", 5.29, 2.557, 6.008], ["Al", 6.889, 4.779, 6.122], ["Al", 3.302, 0.332, 6.414], ["Al", 3.297, 8.558, 6.51], ["Al", 0.563, 0.29, 6.754], ["Al", 6.114, 0.191, 6.766], ["Al", 4.666, 11.091, 6.839], ["Al", 3.037, 3.811, 7.196], ["Al", 7.553, 11.24, 7.269], ["Al", 1.859, 11.158, 7.305], ["Al", 0.511, 8.79, 7.451], ["Al", 5.954, 8.765, 7.58], ["Al", 4.571, 6.257, 7.66], ["Al", 7.482, 6.523, 7.995], ["Al", 1.82, 6.406, 8.109], ["Al", 0.346, 4.034, 8.177], ["Al", 5.918, 3.959, 8.413], ["Al", 4.611, 1.605, 8.669], ["Al", 1.867, 1.687, 8.679], ["Al", 7.493, 1.615, 8.736], ["Al", 3.286, 12.459, 9.172], ["Al", 6.059, 12.417, 9.27], ["Al", 0.452, 12.461, 9.327], ["Al", 4.619, 10.036, 9.604], ["Al", 7.486, 9.992, 9.685], ["Al", 1.848, 9.982, 9.702], ["Al", 3.284, 7.628, 10.003], ["Al", 6.037, 7.596, 10.076], ["Al", 0.426, 7.636, 10.131], ["Al", 4.609, 5.215, 10.444], ["Al", 7.473, 5.193, 10.466], ["Al", 1.826, 5.163, 10.494], ["Al", 3.25, 2.816, 10.852], ["Al", 0.423, 2.804, 10.863], ["Al", 6.049, 2.79, 10.904], ["Al", 1.855, 0.418, 11.327], ["Al", 4.656, 0.406, 11.334], ["Al", 7.479, 0.41, 11.339], ["Al", 3.247, 11.241, 11.774], ["Al", 6.063, 11.221, 11.782], ["Al", 0.422, 11.222, 11.801], ["Al", 4.65, 8.822, 12.202], ["Al", 7.468, 8.805, 12.225], ["Al", 1.841, 8.805, 12.231], ["Al", 3.239, 6.41, 12.607], ["Al", 6.058, 6.39, 12.61], ["Al", 0.413, 6.39, 12.62], ["Al", 4.648, 4.002, 13.035], ["Al", 7.478, 3.99, 13.038], ["Al", 1.83, 3.99, 13.05], ["Al", 0.42, 1.596, 13.454], ["Al", 3.247, 1.604, 13.462], ["Al", 6.067, 1.597, 13.473], ["Al", 1.835, 12.44, 13.893], ["Al", 4.657, 12.439, 13.9], ["Al", 7.48, 12.437, 13.9], ["Al", 6.064, 10.02, 14.331], ["Al", 3.248, 10.024, 14.335], ["Al", 0.42, 10.015, 14.338], ["Al", 4.656, 7.603, 14.751], ["Al", 1.83, 7.598, 14.759], ["Al", 7.477, 7.6, 14.759], ["Al", 6.067, 5.196, 15.175], ["Al", 3.243, 5.199, 15.177], ["Al", 0.417, 5.198, 15.181]], "upper_crystal": {"fills_the_heights_above_A": 15.391, "vectors_A": [[-2.8246, 0.0, 0.0], [0.0, -13.2488, 0.0], [1.4123, -2.4089, 0.4258]], "atoms_A": [["Al", 8.893, 5.2, 15.178]]}}, "run_times": ["r²SCAN relaxation of the bulk, in our DFT code (1 atoms): 5 s on 16 vCPUs (AMD EPYC).", "search for the boundary's low forms, on the learned potentials NEP89, PET-MAD-XS and PET-MAD, 3 runs: 1,943 to 2,181 s each on 32 vCPUs (AMD EPYC, Intel Xeon).", "r²SCAN relaxation of a form of the boundary, in our DFT code, 5 runs (210 to 230 atoms): 16 to 19 s each on one H100.", "r²SCAN single points of the grains' perfect crystals, in our DFT code, 2 runs (1 atoms): 9 to 14 s each on one H100.", "r²SCAN single point of the bicrystal, in our DFT code, 2 runs (210 to 212 atoms): 61 to 62 s each on one H100.", "PBEsol relaxation of the bulk, in our DFT code (1 atoms): 5 s on 16 vCPUs (AMD EPYC).", "PBEsol single point of the bicrystal, in our DFT code (210 atoms): 42 s on one H100.", "PBEsol single points of the grains' perfect crystals, in our DFT code (1 atoms): 14 s on one H100.", "RPBE relaxation of the bulk, in our DFT code (1 atoms): 6 s on 16 vCPUs (AMD EPYC).", "RPBE single point of the bicrystal, in our DFT code (210 atoms): 50 s on one H100.", "RPBE single points of the grains' perfect crystals, in our DFT code (1 atoms): 14 s on one H100.", "r²SCAN transmission in our DFT code, 2 runs (316 to 317 atoms): 67 to 75 s each on one H100.", "PBEsol transmission in our DFT code (316 atoms): 67 s on one H100.", "LAK transmission in our DFT code (316 atoms): 159 s on one H100."]}